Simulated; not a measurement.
{"formula": "C8H8Cu2N8", "space_group": "P2_1/c", "property": "band gap", "method": {"name": "HSE06, without phonons or spin–orbit coupling, but for the values that name the coupling", "program": "dft", "known_error": "In our tests on crystals other than halides to which it gave 4 to 6 eV, HSE06 missed 14 measured band gaps by 0.4 eV on average, nearly always too narrow, and 28 edges of absorption by as much, either way."}, "notes": ["HSE06's band edges were sought on its k-mesh, at points where the ground state's bands lie at or near their edges, and where its own levels pointed to a narrower gap. So a place that symmetry doesn't fix is usually taken from those bands, and is only rough.", "Coordinates of k are in the reciprocal axes of the conventional cell."], "values": {"band_gap_eV": 4.09, "gap_type": "indirect", "valence_top_at": "near k = (0.22, 0, −0.51)", "conduction_bottom_at": "zone-boundary point k = (0.5, 0, 0)", "least_direct_gap_eV": 4.22, "least_direct_gap_at": "near k = (0.22, 0, −0.51)", "band_gap_with_spin_orbit_eV": 4.07}, "structure": {"cell": {"a": 5.961, "b": 12.711, "c": 8.429, "beta": 118.93}, "sites": [["Cu", "4e", 0.038, 0.1526, 0.4962], ["C", "4e", 0.0302, 0.0286, 0.0878], ["C", "4e", 0.0597, 0.2461, 0.3364], ["C", "4e", 0.4382, 0.5622, 0.8049], ["C", "4e", 0.479, 0.1013, 0.2545], ["N", "4e", 0.0555, 0.2013, 0.7207], ["N", "4e", 0.2914, 0.5657, 0.1319], ["N", "4e", 0.304, 0.0234, 0.2118], ["N", "4e", 0.3176, 0.0388, 0.6004], ["H", "4e", 0.0227, 0.6115, 0.4368], ["H", "4e", 0.0694, 0.0083, 0.8468], ["H", "4e", 0.3504, 0.637, 0.8017], ["H", "4e", 0.4294, 0.1803, 0.202]], "relaxed_in": "r²SCAN+rVV10", "starting_structure": "a measured one from the Crystallography Open Database"}, "ground_state": {"method": "r²SCAN+rVV10", "program": "dft", "energy_above_hull_meV_per_atom": 247, "band_gap_eV": 2.74, "magnetic_order": "none"}, "notes_on_the_results": {"notes": ["The gap with spin–orbit coupling is HSE06's, less the 0.02 eV that the coupling takes from the gap in r²SCAN on this structure."]}, "run_times": {"this_property": ["HSE06 single point with band energies (52 atoms, 24 k-points, bands at 6 k-points): 41 s on 32 vCPUs (AMD EPYC).", "r²SCAN single point, 2 runs (52 atoms): 8 s (24 k-points) and 11 s (90 k-points) on 16 vCPUs (AMD EPYC).", "r²SCAN single point with band energies, 2 runs (52 atoms, 24 k-points): 10 s (bands at 22 k-points) and 23 s (bands at 60 k-points) on 16 vCPUs (AMD EPYC).", "r²SCAN+SOC single point with band energies (52 atoms, 24 k-points, with a search for the band edges over many further k-points): 31 s on 16 vCPUs (AMD EPYC).", "Together these used 44 vCPU-minutes.", "Of these, the runs added for a study of the band edges with spin–orbit coupling (methods run: r²SCAN, r²SCAN+SOC) used 22 vCPU-minutes.", "A calculation may also rest on runs that weren't added for it."]}}